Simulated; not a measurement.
{"formula": "MgAg6", "space_group": "R-3m", "property": "plasma frequency and Fermi velocity", "method": {"name": "r²SCAN", "program": "The DFT code and BoltzTraP2 26.3.1", "known_error": "In our tests on 28 metals, its plasma frequencies missed the measured ones by 13% in the median and were mostly too high, most of all in the magnets Fe and FeSn, at 1.7 and 2.6 times the measured."}, "notes": ["BoltzTraP2 interpolated the bands from 1175 irreducible k-points. The sums over the Fermi surface are at 300 K, without spin–orbit coupling. The plasma frequency is Drude's, unscreened. All electrons are taken to have one mean free path λ, which isn't calculated. Correlations that make electrons heavier are left out."], "structure": {"cell": {"a": 4.626, "c": 19.807}, "sites": [["Mg", "3a", 0, 0, 0], ["Ag", "6c", 0, 0, 0.1428], ["Ag", "6c", 0, 0, 0.2857], ["Ag", "6c", 0, 0, 0.4283]], "relaxed_in": "r²SCAN", "starting_structure": "a calculated one from the Alexandria database"}, "values": {"plasma_frequency_eV": 8.25, "rms_fermi_velocity_1e5_m_per_s": 12.7, "resistivity_times_mean_free_path_1e-16_ohm_m2": 9.48, "lowest_plasma_frequency_eV": 8.01, "highest_plasma_frequency_eV": 8.36, "resistivity_times_mean_free_path_along_best_axis_1e-16_ohm_m2": 9.22, "resistivity_times_mean_free_path_along_worst_axis_1e-16_ohm_m2": 10.0}, "ground_state": {"method": "r²SCAN", "program": "dft", "energy_above_hull_meV_per_atom": 32, "magnetic_order": "none"}, "notes_on_the_results": {"notes": ["The plasma frequency is 8.36 eV in the ab plane and 8.01 along c, with a root mean square of 8.25. On their own k-mesh, these sums have 0.28 states per eV and atom at the Fermi level.", "The resistivity times λ is 9.22 × 10⁻¹⁶ Ω m² in the ab plane and 10.0 along c, with a harmonic mean of 9.48."]}, "run_times": {"this_property": ["r²SCAN single point with band energies, 2 runs (7 atoms, 392 k-points): 16 s (bands at 80 k-points) and 22 s (bands at 168 k-points) on 4 vCPUs (AMD EPYC).", "r²SCAN single point with band energies, 6 runs (7 atoms, 392 k-points): from 11 s (bands at 512 k-points) to 14 s (bands at 320 k-points) on 16 vCPUs (AMD EPYC), summing to 71 s.", "BoltzTraP2, band interpolation and Boltzmann transport, 4 runs (7 atoms, 5 bands): from 10 s (80 irreducible k-points) to 13 s (1,175 irreducible k-points) on 4 vCPUs (AMD EPYC), summing to 43 s.", "Together these used 24 vCPU-minutes."]}}